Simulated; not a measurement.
{"formula": "Mg2Au2Zn", "space_group": "Immm", "property": "optical response and colour of a metal", "method": {"name": "r²SCAN", "program": "dft", "known_error": "In our tests on 21 metals, its reflectance near 633 nm missed the measured one by 4 percentage points in the median, but by 19 to 28 in copper, TiN and AuAl₂, and in an earlier test by 38 in VN."}, "notes": ["The spectrum is that of independent particles, without local fields or spin–orbit coupling. The free electrons' damping isn't calculated, but taken as 0.1 eV. The transitions between bands are smeared by 0.1 eV, and their lifetimes, which would smooth peaks and dips, are left out.", "A reflectance is a flat surface's at normal incidence, and the colour is that of its mirror reflection in daylight. They and ε are means over polarisations. The film is free-standing and has that mean ε, and the sunlight is AM1.5G. The sphere is far smaller than the wavelength, and a value for a range is a mean over photon energy. The dip is the lowest clear local minimum from 390 to 750 nm, and its place is only rough.", "r²SCAN puts the filled d bands of Au too high, so any transitions from them begin too low, in a true metal by some tenths of an eV.", "The lowest plasmon is taken as the first energy at which ε₁ rises through zero with an ε₂ under 2, or under 5 if that zero is sharp. The strongest peak of energy loss can lie far higher."], "values": {"unscreened_plasma_energy_of_free_electrons_eV": 7.52, "least_unscreened_plasma_energy_over_polarisations_eV": 6.44, "polarisation_of_plasmon_and_onset": "along a", "lowest_plasmon_eV": 7.89, "interband_onset_eV": null, "reflectance_percent": {"450 nm": 72, "550 nm": 64, "633 nm": 65, "650 nm": 66}, "permittivity_at_633_nm": {"ε1": -6.5, "ε2": 15}, "dip_in_reflectance": {"wavelength_nm": 590, "reflectance_percent": 64}, "interband_ε2": {"0.5 eV": 75, "0.75 eV": 37, "1 eV": 16, "1.25 eV": 9.1, "1.5 eV": 6.8, "2 eV": 15, "3 eV": 6.4, "5 eV": 3.6}, "plasmonic_quality_−ε1/ε2_at_633_nm": 0.44, "colour_CIELAB": {"L*": 84, "a*": 2, "b*": -5, "C*": 6}, "sunlight_absorbed_by_an_opaque_piece_percent": 22, "daylight_through_a_10_nm_film_percent": 26, "width_of_hyperbolic_range_eV": 0.0, "absorption_of_a_small_sphere_in_water_um2_per_um3": {"400 to 700 nm": 17, "700 to 1350 nm": 3.6}, "mean_interband_ε2_from_800_to_2500_nm": 24}, "structure": {"cell": {"a": 4.219, "b": 5.636, "c": 7.775}, "sites": [["Mg", "4i", 0, 0, 0.3076], ["Au", "4g", 0, 0.2608, 0], ["Zn", "2b", 0, 0.5, 0.5]], "relaxed_in": "r²SCAN", "starting_structure": "a calculated one from the Alexandria database"}, "ground_state": {"method": "r²SCAN", "program": "dft", "energy_above_hull_meV_per_atom": 60, "magnetic_order": "none"}, "notes_on_the_results": {"notes": ["The free electrons' plasma energy is 7.52 eV (8.6 along a, 7.4 along b and 6.4 along c). The plasmon is given for light polarised along a, where the crystal conducts best. With the transitions between bands, the lowest plasmon lies at 7.89 eV, where that polarisation's ε₁ rises through zero and ε₂, with the free electrons' part, is 2.0. By axis, the lowest plasmons are: 7.89 eV along a, none under 8 eV (a zero at 1.74 eV is too damped) along b and none under 8 eV (a zero at 2.30 eV is too damped) along c.", "Up to 8 eV, the mean ε₂ of the transitions between bands has a local peak of 17 at 2.1 eV. For light polarised along a, the ε₂ of the transitions between bands is already over 1 at 0.3 eV, the lowest energy that is looked at, so no onset is given. A clear window, in which it stays under 1 just above the plasmon, is looked for only where the plasmon lies under 5 eV.", "At 633 nm, by axis, ε is −16 + 11i along a, 2.9 + 26i along b and −6.1 + 6.2i along c. Depending on the polarisation, it reflects 77% along a, 56% along b and 62% along c, a contrast of 21 points.", "Between 0.5 and 5 eV, a small sphere of it in water absorbs with its most prominent peak at 2.08 eV, where its cross-section for each volume is 16 μm² per μm³ and ε is −4.0 + 6.8i for the polarisation that absorbs most. By 5 eV that cross-section has risen further, to 116. The sphere's plasmon needs ε₁ near −3.5 and a small ε₂.", "From 7.29 eV to 8 eV, the highest that is looked at, ε₁ is negative for one polarisation and positive for another, and that is the widest of several such stretches. But to count as hyperbolic it has to be larger in size than ε₂ in both, and no such range is 0.05 eV wide. Within that stretch it comes nearest at 7.96 eV, where ε is 0.03 + 2.0i along a, −0.58 + 1.6i along b and 0.33 + 2.3i along c."]}, "run_times": {"this_property": ["r²SCAN single point with independent-particle optics (5 atoms, 600 k-points, 64 bands, k·p interpolation between the k-points): 86 s on 4 vCPUs (Intel Xeon)."]}}